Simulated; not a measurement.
{"formula": "TiV2Al", "space_group": "F-43m", "property": "magnetic ground state among collinear orders", "method": {"name": "r²SCAN", "program": "dft", "known_error": "On metals of V to Ni other than oxides and halides in our tests, it told rightly whether a magnet has a net moment or is an antiferromagnet in 82 of 96, made strong magnets' net moments 14% too large on average, and gave moments to 13 of 22 that have no magnetic order. Its competing phases and elements may have used any of our builds. Put on one zero, their energies agreed within 0.13 meV per atom in nine of ten, but about one magnetic run in fifty ended in another state."}, "notes": ["The moments are spins alone, and a site's is that within a sphere whose radius is about 0.4 of its atom's shortest bond.", "A label such as V1 counts that element's sites, in the structure's order.", "The polarisation is averaged over about 0.1 eV.", "Moments that are too large can reverse the polarisation's sign, as they do in iron.", "In our tests r²SCAN made most magnetic metals' net moments too large, a few by over half. A weak moment can be several times too large, and even a large one may not be real.", "r²SCAN's large moments on V made several metals' volumes over 5% too large in our tests."], "caution": "Some of these results are doubtful; see the notes after them.", "structure": {"cell": {"a": 6.24}, "sites": [["Ti", "4a", 0, 0, 0], ["V", "4b", 0.5, 0.5, 0.5], ["V", "4c", 0.25, 0.25, 0.25], ["Al", "4d", 0.75, 0.75, 0.75]], "relaxed_in": "r²SCAN", "starting_structure": "a calculated one from the Open Quantum Materials Database"}, "values": {"magnetic_order": "ferrimagnetic", "kind_of_order_is_decided_in_this_method": true, "net_moment_μB_per_formula_unit": 0.12, "magnetisation_T": 0.024, "site_moments_μB": {"Ti": -0.52, "V1": 2.02, "V2": -1.44}, "spin_polarisation_at_fermi_level_percent": 30, "list_of_orders": [{"order": "the ground state's order (spins opposed in all of the V1–V2 pairs at 2.70 Å)", "energy_meV_per_magnetic_atom": 0}, {"order": "spins opposed in 3/4 of the V1–V2 pairs at 2.70 Å (1.0 to 1.5 μB on V)", "energy_meV_per_magnetic_atom": 154}, {"order": "spins opposed in half of the V1–V2 pairs at 2.70 Å (0.6 μB on V)", "energy_meV_per_magnetic_atom": 184}, {"order": "no moments", "energy_meV_per_magnetic_atom": 190}]}, "ground_state": {"method": "r²SCAN", "program": "dft", "energy_above_hull_meV_per_atom": 35}, "notes_on_the_results": {"notes": ["By their coarse meshes of k-points, the list's energies can be several meV off.", "Spins are opposed in all of the V1–V2 pairs at 2.70 Å.", "This is the lowest state found from nine collinear starts. The list's distances and energies, per V, are from rougher runs with fewer k-points, on the structure relaxed from parallel spins. Some spins of a parallel start turned over by themselves, so there is no relaxed parallel state to compare with.", "It isn't a half-metal: the majority spin has a gap of 0.46 eV, but the Fermi level lies 0.26 eV below it."]}}